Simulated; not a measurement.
{"film": "amorphous In–Ga oxide (In:Ga = 2:1)", "defect": "two H in an oxygen vacancy", "method": "Plane-wave PAW DFT in VASP 6.6.1, with the potentials In_d, Ga_d_GW, Zn, O and H, at 450 eV, in a periodic amorphous cell of about 72 metal atoms, made self-consistent at the one k-point (¼, ¼, ¼). Each run begins with a rough one in PBEsol, which in a charged cell gives a BRMIX warning, as it starts from neutral atoms. Every run is a single point at a structure that r²SCAN relaxed in our DFT code, in a cell that a learned potential had quenched. A defect's structure is a minimum from a search about one site. It needn't be the lowest there, nor its charge the stable one. The cell has one defect for about 100 O, and a uniform background cancels any charge. Its O are matched to the perfect film's by the least movement, which also names any vacant site, and a distance from the defect is from the nearest of that site and its H. r²SCAN and LAK are meta-GGAs, and HSE06 is a screened hybrid. A quadrupole coupling, as NMR sees it, is C_Q = eQV_zz/h, where V_zz is the largest principal value in size of the electric field gradient at the nucleus, with the atoms at rest and no spin. η is that tensor's asymmetry, from 0 to 1, and near 1 the sign of C_Q means little. Q is 2.85783 for ²H, −25.58 for ¹⁷O, 772 for ¹¹⁵In, 107 for ⁷¹Ga and 122 for ⁶⁷Zn, in mb (Pyykkö, Mol. Phys. 116, 1328, 2018), the last good to 8%. The cores are frozen, so their polarisation is left out. The atoms described are any H, any hydroxyl's O, the nearest metal to any H on metal and, where electrons are trapped, the nearby metal or pair of metals whose spheres gain most s electrons in r²SCAN. Beside an H, those must also match the metals that hold the electrons in our DFT code. If that leaves no O or no metal, the most changed one is added, which is that within 4 Å whose 1s level the defect moves most, up or down. In, Ga and Zn count as bonded to O within 2.65, 2.35 and 2.5 Å, and to H within 2.45, 2.2 and 2.25, and H to O within 1.3.", "film's_making": "The film is modelled by 8 cubic, periodic and stoichiometric cells of 180 atoms, with no surface and no hydrogen of their own. A learned potential cooled each from a melt, at 10 K/ps from 1,900 to 700 K, at no pressure. r²SCAN relaxed the cells to zero pressure, though a cube keeps a shear stress of about 1 GPa, and aged them: it put a vacancy (neutral, and +2) or a proton at each O, or a hydride beside each metal atom, relaxed, undid that and relaxed again, and kept any form that was over 0.04 eV lower with no O–O or metal–metal bond. A wider search can still find lower ones. A sputtered or ALD film isn't made so, and its structure may differ.", "known_errors": "Against PySCF's r²SCAN with all electrons in 11 small molecules, the gradients at In, Ga and Zn were on average 10 to 12% too small with the usual potentials, and 2 to 4% with semicore ones, which free the next s and p shells. With either they were about 4% too small at O, and 3% too large at H. In four cells of amorphous InGaZnO₄, semicore potentials raised In's by 10%, Ga's by 9% and Zn's by 4%. No value here is corrected for that. In five defects' cells with the usual potentials, a cutoff of 600 eV or four k-points moved an element's in r²SCAN by under 1% on average. No larger cell was tried, and no second code has repeated a film.", "lab_check": "Against seven measured couplings of Zn, Ga and O in crystalline oxides and hydroxides, r²SCAN's median miss was 20%, which misses our bar of 15%, LAK's 20% and HSE06's 18%. r²SCAN's were 20 to 26% too small at three Ga, 43% at the one Zn, and up to 17% too large at three O. With semicore potentials, which we tried afterwards, its median miss was 18%. We found none at In or H, or in a film.", "series": "Quadrupole couplings: pairs of H in oxygen vacancies in amorphous In–Ga oxide (In:Ga = 2:1)", "cell": {"name": "cell 3, site 81", "atoms_with_no_defect": "In48 Ga24 O108", "side_Å": 13.19, "film's_density_g/cm³": 6.44}, "charge": "0", "hydrogen_is": "two H on metals", "metals_about_the_vacant_site_in_the_perfect_film": "In2Ga2", "atoms_within_4_Å_of_the_defect_or_described_below,_by_their_numbers_in_this_cell,_xyz_in_Å": "the vacant site: 0.68 0.99 0.02; H 179: 0.00 0.00 0.00; H 180: 1.37 1.65 0.13; Ga 58: -1.34 0.83 -0.03; Ga 54: 1.73 1.24 1.67; In 7: 2.58 2.20 -1.29; In 19: 1.33 -1.13 -1.34; O 131: 2.09 -1.33 0.54; O 102: 1.37 2.92 2.34; O 151: 0.68 0.00 2.57; O 86: -1.47 1.29 -1.81; O 95: -2.63 -0.44 0.31; O 87: 3.54 1.00 1.61; O 119: 3.06 0.22 -1.56; O 88: 1.07 2.95 -2.45; O 178: -1.73 2.10 1.32; Ga 67: 1.16 -1.79 2.06; O 137: -0.38 -2.06 -2.15; O 170: 2.67 4.25 -0.72; O 72: 0.79 0.16 -3.14; O 113: -0.38 -2.68 1.80; Ga 69: -0.54 3.26 2.37; O 129: -0.30 4.45 0.99; In 25: -2.38 -1.89 1.77; In 43: 1.68 5.06 1.09; In 3: 4.15 -0.67 0.44; Ga 64: -0.21 1.99 -3.39; Ga 70: -0.96 -0.85 -3.45; Ga 57: -0.70 0.26 3.91", "nuclei": [{"nucleus": "²H of atom 179", "is": "an H on metal", "neighbours_(and_how_many_O_each_metal_has)": "Ga at 1.58 Å (3 O), In at 2.20 Å (5 O); nearest O at 2.54 and 2.65 Å; H at 2.15 Å", "C_Q_MHz": {"r²SCAN": 0.08, "LAK": 0.083, "HSE06": 0.081}, "η": {"r²SCAN": 0.11, "LAK": 0.11, "HSE06": 0.11}}, {"nucleus": "²H of atom 180", "is": "an H on metal", "neighbours_(and_how_many_O_each_metal_has)": "Ga at 1.63 Å (3 O), In at 1.95 Å (4 O); nearest O at 2.55 and 2.70 Å; H at 2.15 Å", "C_Q_MHz": {"r²SCAN": 0.072, "LAK": 0.075, "HSE06": 0.074}, "η": {"r²SCAN": 0.28, "LAK": 0.28, "HSE06": 0.28}}, {"nucleus": "¹⁷O of atom 113", "is": "the most changed O within 4 Å", "neighbours_(and_how_many_O_each_metal_has)": "Ga at 1.80 Å (4 O), In at 2.15 Å (6 O), In at 2.16 Å (6 O)", "from_the_defect_Å": 3.25, "in_the_perfect_film": "Ga at 1.82 Å (4 O), In at 2.12 Å (5 O), In at 2.12 Å (6 O)", "moved_from_there_Å": 0.31, "in_the_perfect_film_in_r²SCAN": {"C_Q_MHz": 5.84, "η": 0.22}, "C_Q_MHz": {"r²SCAN": 5.27, "LAK": 4.81, "HSE06": 5.56}, "η": {"r²SCAN": 0.37, "LAK": 0.37, "HSE06": 0.37}}, {"nucleus": "⁷¹Ga of atom 58", "is": "the nearest metal to an H on metal", "neighbours": "O at 1.83, 1.85 and 1.90 Å; H at 1.58 Å; nearest metal Ga at 3.01 Å", "from_the_defect_Å": 1.58, "in_the_perfect_film": "O at 1.84, 1.86, 1.87 and 1.87 Å; nearest metal Ga at 3.11 Å", "moved_from_there_Å": 0.3, "in_the_perfect_film_in_r²SCAN": {"C_Q_MHz": 17.8, "η": 0.46}, "C_Q_MHz": {"r²SCAN": 11.9, "LAK": 11.7, "HSE06": 12.0}, "η": {"r²SCAN": 0.77, "LAK": 0.76, "HSE06": 0.76}}, {"nucleus": "⁷¹Ga of atom 54", "is": "the nearest metal to an H on metal", "neighbours": "O at 1.82, 1.85 and 1.86 Å; H at 1.63 Å; nearest metal Ga at 3.10 Å", "from_the_defect_Å": 1.63, "in_the_perfect_film": "O at 1.84, 1.85, 1.85 and 1.89 Å; nearest metal Ga at 3.03 Å", "moved_from_there_Å": 0.31, "in_the_perfect_film_in_r²SCAN": {"C_Q_MHz": -10.0, "η": 0.48}, "C_Q_MHz": {"r²SCAN": 12.4, "LAK": 12.6, "HSE06": 13.0}, "η": {"r²SCAN": 0.57, "LAK": 0.56, "HSE06": 0.6}}], "other_atoms_within_4_Å": {"columns": "the atom (and its neighbours), its distance from the defect in Å, C_Q in MHz in the perfect film in r²SCAN, the same here in r²SCAN, LAK and HSE06, and η here in r²SCAN", "rows": ["In 7 (4 O and 1 H, was 5 O) 1.95 -338 -267 -266 -285 0.76", "In 19 (5 O and 1 H, was 6 O) 2.20 257 -233 -231 -247 0.63", "O 131 (In2Ga) 2.54 5.13 4.79 4.47 5.00 0.47", "O 102 (In2Ga2, was InGa2) 2.55 3.06 2.18 2.01 2.28 0.85", "O 151 (Ga3) 2.65 3.99 4.67 4.40 4.84 0.78", "O 86 (Ga3) 2.67 4.96 5.29 5.03 5.44 0.12", "O 95 (In2Ga) 2.68 6.18 5.38 4.99 5.64 0.36", "O 87 (In2Ga) 2.70 3.76 4.64 4.25 4.90 0.29", "O 119 (In4) 2.79 2.60 2.40 2.24 2.52 0.59", "O 88 (In2Ga) 2.91 5.30 5.36 4.88 5.69 0.20", "O 178 (Ga3) 2.95 6.92 7.16 6.78 7.35 0.45", "Ga 67 (4 O) 2.96 20.6 23.1 23.3 24.0 0.52", "O 137 (In3Ga, was In2Ga) 3.01 5.25 3.87 3.62 4.04 0.17", "O 170 (In3Ga) 3.03 2.89 1.96 1.90 1.97 0.77", "O 72 (In2Ga2, was In3Ga2) 3.24 -2.47 2.60 2.48 2.74 0.90", "Ga 69 (5 O) 3.35 -16.5 -23.3 -23.5 -24.2 0.43", "O 129 (In2Ga) 3.37 5.06 4.98 4.53 5.28 0.06", "In 25 (6 O) 3.52 -182 -251 -250 -263 0.61", "In 43 (6 O) 3.55 336 370 365 390 0.79", "In 3 (6 O) 3.64 181 168 165 176 0.19", "Ga 64 (6 O) 3.66 -13.0 12.4 12.7 12.7 0.98", "Ga 70 (5 O) 3.68 25.8 26.0 26.2 26.7 0.53", "Ga 57 (4 O, was 5 O) 3.98 27.0 23.9 24.1 24.5 0.60"]}, "run_times": ["r²SCAN ground state, with core levels and field gradients, in VASP, 2 runs (180 to 181 atoms): 648 to 1,109 s each on 16 vCPUs (AMD EPYC).", "LAK ground state, with core levels and field gradients, in VASP (181 atoms): 1,010 s on 16 vCPUs (Intel Xeon).", "HSE06 ground state, with core levels and field gradients, in VASP (181 atoms): 2,280 s on 16 vCPUs (AMD EPYC)."]}